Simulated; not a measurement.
{"formula": "ZnP2O6", "space_group": "C2/c", "property": "orbital make-up of the electronic states", "method": {"name": "r²SCAN, with Löwdin's projections of the states", "program": "our DFT code", "known_error": "In our tests on 61 crystals, our DFT code and VASP agreed within 0.05 eV on a centre and 1 point on a share nine times in ten, but another choice of orbitals often changes a share by 10 to 60% of itself, and typically moves a centre by 0.1 eV, or by 0.3 for an early metal's d and 0.7 for a metal's p."}, "notes": ["Our DFT code projects the states on free atoms' orbitals, made orthogonal by Löwdin's method, and our own script averages over energy, so counts and shares are approximate.", "A shell's centre is the mean energy of the middle 80% of its filled states, over all its element's atoms, and its marks are the means around their 10% and 90% points. Its count includes its share of the bonds, so a formally empty shell has one too.", "In our tests against measurement (in arXiv:1505.05245 and arXiv:2007.11150), r²SCAN put the d states of Zn and Cd 1.6 to 3.2 eV too high.", "Energies are from the valence-band top, and states are counted down to −12 eV, or −17 for Zn 3d. A shell may have gaps between its marks, so its centre is a mean and needn't be a level. Weight in a distant band can pull a mark far out, and the centre too.", "The shares of the highest filled and the lowest empty state are means over any states that are degenerate with them. Those within 0.3 eV can differ, since a flatter band nearby can outweigh that state.", "The remaining notes are on the crystal's structure and ground state.", "The gap in r²SCAN is typically 20 to 30% too narrow, by our tests."], "caution": "Some of these results are doubtful; see the notes after them.", "values": {"filled_shells": {"Zn 3d": {"electrons_per_atom": 10.0, "centre_eV": -3.25, "lower_mark_eV": -5.0, "upper_mark_eV": -1.2}, "P 3p": {"electrons_per_atom": 1.1, "centre_eV": -5.9, "lower_mark_eV": -10.2, "upper_mark_eV": -1.7}, "O 2p": {"electrons_per_atom": 5.1, "centre_eV": -3.1, "lower_mark_eV": -7.5, "upper_mark_eV": -0.5}}, "shares_within_0.3_eV_of_the_valence_band_top_percent": {"O 2p": 81, "Zn 3d": 16, "P 3p": 1, "the rest": 2}, "shares_within_0.3_eV_of_the_conduction_band_bottom_percent": {"O 2p": 5, "P 3p": 1, "the rest": 94}, "shares_of_the_highest_filled_state_percent": {"O 2p": 79, "Zn 3d": 17, "P 3p": 1, "the rest": 2}, "shares_of_the_lowest_empty_state_percent": {"O 2p": 3, "P 3p": 1, "the rest": 96}}, "structure": {"cell": {"a": 9.752, "b": 8.875, "c": 4.982, "beta": 108.44}, "sites": [["Zn", "4e", 0, 0.1171, 0.25], ["P", "8f", 0.2132, 0.4102, 0.2411], ["O", "8f", 0.1496, 0.2571, 0.1912], ["O", "8f", 0.125, 0.0733, 0.6577], ["O", "8f", 0.148, 0.494, 0.4585]], "relaxed_in": "r²SCAN", "starting_structure": "a calculated one from the Alexandria database"}, "ground_state": {"method": "r²SCAN", "program": "our DFT code", "energy_above_hull_meV_per_atom": 0, "magnetic_order": "none"}, "notes_on_the_results": {"notes": ["What a shell has below the lowest energy that is counted, as in the 2s bands of N, O and F, is left out, so its count can be short. That limit may run through a band here, so the marks and centres of P 3p may depend on it.", "The rest of the states lies in shells that aren't named, such as most elements' outer s, or in no orbital, as between the atoms. At the conduction-band bottom it is so large that the named shells are a poor description. Most metals' empty p shells aren't projected on, so their neighbours' counts and shares take in part of that weight.", "The remaining notes are on the crystal's structure and ground state.", "The crystal's relaxation moved far from the starting structure."]}, "run_times": {"this_property": ["Our DFT code, r²SCAN single point with density of states (18 atoms, 96 k-points, 972-point k-mesh for the density of states): 28 s on 16 vCPUs (AMD EPYC)."]}}